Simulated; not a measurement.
{"formula": "Tl2AgYCl6", "space_group": "P2_1/c", "property": "orbital make-up of the electronic states", "method": {"name": "r²SCAN+rVV10, with Löwdin's projections of the states", "program": "our DFT code", "known_error": "In our tests on 61 crystals, our DFT code and VASP agreed within 0.05 eV on a centre and 1 point on a share nine times in ten, but another choice of orbitals often changes a share by 10 to 60% of itself, and typically moves a centre by 0.1 eV, or by 0.3 for an early metal's d and 0.7 for a metal's p."}, "notes": ["Our DFT code projects the states on free atoms' orbitals, made orthogonal by Löwdin's method, and our own script averages over energy, so counts and shares are approximate.", "A shell's centre is the mean energy of the middle 80% of its filled states, over all its element's atoms, and its marks are the means around their 10% and 90% points. Its count includes its share of the bonds, so a formally empty shell has one too.", "Energies are from the valence-band top, and states are counted down to −12 eV, or −17 for Tl 6s, Tl 6p, Y 4d and Cl 3p. A shell may have gaps between its marks, so its centre is a mean and needn't be a level. Weight in a distant band can pull a mark far out, and the centre too.", "The shares of the highest filled and the lowest empty state are means over any states that are degenerate with them. Those within 0.3 eV can differ, since a flatter band nearby can outweigh that state.", "The rest of the states lies in shells that aren't named, such as most elements' outer s, or in no orbital, as between the atoms. At the lowest empty state it is so large that the named shells are a poor description. Most metals' empty p shells aren't projected on, so their neighbours' counts and shares take in part of that weight.", "The d shell of Y is wide enough to take in part of the neighbours' states, so its weight in the filled states can be too high.", "These states are calculated without spin–orbit coupling, which would split Tl 6p.", "The remaining notes are on the crystal's structure and ground state.", "r²SCAN+rVV10 puts Cu's and Ag's filled d levels too high, so such a compound's gap is typically 1 to 2 eV too narrow, and can close.", "With spin–orbit coupling a gap in r²SCAN+rVV10 is usually too narrow, so it needn't be nearer the real one than the gap without."], "values": {"filled_shells": {"Tl 6s": {"electrons_per_atom": 2.0, "centre_eV": -3.18, "lower_mark_eV": -4.7, "upper_mark_eV": -0.7}, "Tl 6p": {"electrons_per_atom": 0.7, "centre_eV": null, "lower_mark_eV": null, "upper_mark_eV": -1.7}, "Ag 4d": {"electrons_per_atom": 9.9, "centre_eV": -1.43, "lower_mark_eV": -3.2, "upper_mark_eV": -0.2}, "Y 4d": {"electrons_per_atom": 1.6, "centre_eV": null, "lower_mark_eV": null, "upper_mark_eV": -1.2}, "Cl 3p": {"electrons_per_atom": 5.5, "centre_eV": -2.32, "lower_mark_eV": -3.8, "upper_mark_eV": -0.9}}, "shares_within_0.3_eV_of_the_valence_band_top_percent": {"Ag 4d": 54, "Cl 3p": 40, "Tl 6s": 2, "Y 4d": 2, "the rest": 2}, "shares_within_0.3_eV_of_the_conduction_band_bottom_percent": {"Y 4d": 42, "Tl 6p": 31, "Cl 3p": 5, "the rest": 21}, "shares_of_the_highest_filled_state_percent": {"Ag 4d": 51, "Cl 3p": 45, "Tl 6s": 2, "the rest": 2}, "shares_of_the_lowest_empty_state_percent": {"Y 4d": 36, "Tl 6p": 21, "Cl 3p": 2, "the rest": 40}}, "structure": {"cell": {"a": 7.088, "b": 7.518, "c": 12.433, "beta": 123.5}, "sites": [["Tl", "4e", 0.2234, 0.0733, 0.7489], ["Ag", "2a", 0, 0, 0], ["Y", "2d", 0.5, 0, 0.5], ["Cl", "4e", 0.1531, 0.1888, 0.4591], ["Cl", "4e", 0.2753, 0.7024, 0.4608], ["Cl", "4e", 0.3406, 0.0122, 0.2526]], "relaxed_in": "r²SCAN+rVV10", "starting_structure": "a calculated one from the Alexandria database"}, "ground_state": {"method": "r²SCAN+rVV10", "program": "our DFT code", "energy_above_hull_meV_per_atom": 22, "magnetic_order": "none"}, "notes_on_the_results": {"notes": ["Part of Tl 6p lies far down, among the s bands, which pull its lower mark down to −14.5 eV, and can pull its centre too, which comes out at −4.97 eV, so neither is given as a value.", "Part of Y 4d lies far down, among the s bands, which pull its lower mark down to −14.5 eV, and can pull its centre too, which comes out at −4.42 eV, so neither is given as a value."]}, "run_times": {"this_property": ["Our DFT code, r²SCAN+rVV10 single point with density of states (20 atoms, 48 k-points, 384-point k-mesh for the density of states): 1.8 min on 16 vCPUs (Intel Xeon)."]}}